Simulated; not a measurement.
{"formula": "C4H8Cl3GaO", "space_group": "P2_1/m", "property": "effective masses", "method": {"name": "r²SCAN+rVV10 without spin–orbit coupling or phonons, as the bare bands' conductivity masses, averaged over each edge's carriers at 300 K", "program": "The DFT code and BoltzTraP2 26.3.1"}, "notes": ["A carrier's mass is the harmonic mean over directions.", "The distance to the next band is the least at one k-point, among the states within 0.1 eV of the edge.", "Coordinates of k are in the reciprocal axes of the conventional cell.", "The remaining notes are on the crystal's structure and ground state.", "In a crystal of molecules, the gap in r²SCAN+rVV10 was typically 35 to 45% narrower than by G₀W₀ in our tests."], "caution": "Some of these results are doubtful; see the notes after them.", "values": {"electron_mass_mₑ": 1.3, "electron_masses_by_direction_mₑ": {"along b": 0.9, "at 10° from the normal to the bc plane": 1.3, "at 10° from c": 2.0}, "electron_density_of_states_mass_mₑ": 1.3, "effective_density_of_conduction_states_at_300_K_per_cm3": 3.6e+19, "conduction_bottom_at": "Γ", "distance_to_the_next_conduction_band_eV": 0.33, "hole_mass_mₑ": 8.3, "hole_masses_by_direction_mₑ": {"along b": 6.2, "at 5° from a": 7.0, "at 5° from the normal to the ab plane": 17}, "hole_density_of_states_mass_mₑ": 11, "effective_density_of_valence_states_at_300_K_per_cm3": 9.7e+20, "valence_top_at": "zone-boundary point k = (0.5, 0, 0)", "distance_to_the_next_valence_band_eV": 0.0}, "structure": {"cell": {"a": 6.02, "b": 10.485, "c": 6.862, "beta": 103.81}, "sites": [["Ga", "2e", 0.0784, 0.25, 0.4037], ["H", "4f", 0.1992, 0.1223, 0.8379], ["H", "4f", 0.2841, 0.64, 0.0814], ["H", "4f", 0.3819, 0.0579, 0.6911], ["H", "4f", 0.5416, 0.1379, 0.0928], ["C", "4f", 0.3534, 0.1379, 0.7834], ["C", "4f", 0.4419, 0.6761, 0.0507], ["O", "2e", 0.314, 0.25, 0.6514], ["Cl", "2e", 0.7618, 0.25, 0.4969], ["Cl", "4f", 0.146, 0.0778, 0.2576]], "relaxed_in": "r²SCAN+rVV10", "starting_structure": "a measured one from the Crystallography Open Database"}, "ground_state": {"method": "r²SCAN+rVV10", "program": "dft", "energy_above_hull_meV_per_atom": 76, "magnetic_order": "none"}, "notes_on_the_results": {"notes": ["The remaining notes are on the crystal's structure and ground state.", "The crystal's relaxation moved far from the starting structure.", "Its volume ends 7% smaller and its cell's c ends 6% shorter than in the measured structure from which it began. The calculation leaves out thermal and zero-point expansion."], "on_the_method": {"known_error": "We have no test on crystals of molecules or on bands as narrow as its holes', whose masses depend strongly on the functional, and whose real carriers often hop as small polarons."}}, "run_times": {"this_property": ["r²SCAN+rVV10 single point with band energies, 7 runs (34 atoms, 24 k-points): from 5 s (bands at 1 k-point) to 28 s (bands at 259 k-points) on 16 vCPUs, summing to 1.7 min.", "BoltzTraP2, band interpolation and Boltzmann transport (34 atoms, 10 bands, 574 irreducible k-points): 20 s on 4 vCPUs (AMD EPYC).", "Together these used 29 vCPU-minutes."]}}